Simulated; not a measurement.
{"series": "Ir(hfac)* → Ir* + hfac* (hfac is hexafluoroacetylacetonate, C5HO2F6), on the clean faces of conductors", "what_changes": "the face", "about": "These values are gathered from the members' own records, and the series may have further members that aren't given here. A pair of members is compared in the methods that have both. The methods disagree on it if two put it in opposite orders, each by more than any stated margin, and it's otherwise too close to tell if one is within that margin. Signs are counted likewise. A percentage is null where the mean size is within the margin. Agreement between methods doesn't show that they're right.", "quantities": [{"quantity": "the reaction's energy, in eV", "methods_and_checks": ["Plane-wave PAW DFT. rev-vdW-DF2 made the structures and vibrations, from starts that learned potentials proposed, and r²SCAN+rVV10, optB88-vdW and RPBE are single points on those structures. optB88-vdW is close kin to rev-vdW-DF2, so their agreement shows little, and RPBE has no dispersion, so it binds large fragments too weakly. A star marks what is adsorbed. Each fragment is alone in its cell on a clean face, where a film that grows is crowded and rough. Energies are electronic, with no zero-point energy unless they say so. Against 9 binding energies of H, O and small molecules on Ru, Rh and Ir, derived from measurements, the mean absolute error was 0.33 eV (29% of the mean size) in rev-vdW-DF2, 0.49 (43%) in r²SCAN+rVV10, 0.33 (29%) in optB88-vdW and 0.29 (25%) in RPBE. In rev-vdW-DF2, all of them were too strong. RPBE's error is mostly that of NH₃ and two alkanes, which it binds too weakly or not at all. In rev-vdW-DF2, 7 differences between them of over 0.2 eV (0.61 on average) were 25% off, and 100% had the right sign. So rev-vdW-DF2 missed our pass mark (0.2 eV and 25%, with differences under 50% off and 85% right in sign). Trends between faces are barely tested. No measured case had a halogen, a precursor or a large ligand, or was on Mo or a compound. In all 26 whole reactions that were checked against tabulated enthalpies (of metal halides, carbonyls and RuO₄), all four methods put the way from the gaseous precursor to the film too far uphill, by a mean 1.6 to 1.9 eV a molecule (47% to 57% of the mean size). Their spread doesn't show this error, and how it's shared among the steps is unknown."], "members": [{"member": "Ir(100)", "rev-vdW-DF2": -0.15, "r²SCAN+rVV10": -0.05, "optB88-vdW": -0.18, "RPBE": -0.31}, {"member": "Ir(111)", "rev-vdW-DF2": 0.46, "r²SCAN+rVV10": 0.17, "optB88-vdW": 0.54, "RPBE": 1.91}, {"member": "Ir(211)", "rev-vdW-DF2": 0.0, "r²SCAN+rVV10": 0.1, "optB88-vdW": -0.02, "RPBE": -0.12}], "agreement": {"margin": 0.05, "all methods but RPBE": {"on_each_member's_sign": {"agree": 1, "disagree": 0, "too_close_to_tell": 2}, "on_each_pair's_order": {"agree": 3, "disagree": 0}}, "all methods": {"on_each_member's_sign": {"agree": 1, "disagree": 1, "too_close_to_tell": 1}, "on_each_pair's_order": {"agree": 3, "disagree": 0}}, "r²SCAN+rVV10 against rev-vdW-DF2": {"on_each_member's_sign": {"agree": 1, "disagree": 0, "too_close_to_tell": 2}, "on_each_pair's_order": {"agree": 3, "disagree": 0}, "mean_difference": -0.03, "mean_absolute_difference_as_percent_of_the_mean_size": 80.3, "mean_absolute_difference_in_changes_between_members_as_percent_of_their_mean_size": 63.9}, "optB88-vdW against rev-vdW-DF2": {"on_each_member's_sign": {"agree": 2, "disagree": 0, "too_close_to_tell": 1}, "on_each_pair's_order": {"agree": 3, "disagree": 0}, "mean_difference": 0.01, "mean_absolute_difference_as_percent_of_the_mean_size": 21.3, "mean_absolute_difference_in_changes_between_members_as_percent_of_their_mean_size": 18.0}, "RPBE against rev-vdW-DF2": {"on_each_member's_sign": {"agree": 2, "disagree": 0, "too_close_to_tell": 1}, "on_each_pair's_order": {"agree": 3, "disagree": 0}, "mean_difference": 0.39, "mean_absolute_difference_as_percent_of_the_mean_size": 283.6, "mean_absolute_difference_in_changes_between_members_as_percent_of_their_mean_size": 263.9}}}, {"quantity": "the barrier, as the rise from the reactants to the highest of them, the top and the products, in eV", "methods_and_checks": ["Plane-wave PAW DFT. rev-vdW-DF2 made the structures and vibrations, from starts that learned potentials proposed, and r²SCAN+rVV10, optB88-vdW and RPBE are single points on those structures. optB88-vdW is close kin to rev-vdW-DF2, so their agreement shows little, and RPBE has no dispersion, so it binds large fragments too weakly. A star marks what is adsorbed. Each fragment is alone in its cell on a clean face, where a film that grows is crowded and rough. Energies are electronic, with no zero-point energy unless they say so. Against 15 barriers of small molecules on Ru, Rh, Ir and NiAl, derived from measurements (three are those of functionals that match molecular beams, one of them RPBE), the mean absolute error was 0.41 eV (46% of the mean size) in rev-vdW-DF2, 0.50 (55%) in r²SCAN+rVV10, 0.35 (39%) in optB88-vdW and 0.16 (18%) in RPBE. On average rev-vdW-DF2 put the 7 from the gas 0.56 eV (77%) too low, the 5 splittings on the surface 0.29 eV (31%) too low and the 3 recombinations 0.28 eV (22%) too high. In rev-vdW-DF2, 29 differences between them of over 0.2 eV (0.87 on average) were 58% off, and 86% had the right sign. So rev-vdW-DF2 missed our pass mark (0.2 eV and 25%, with differences under 50% off and 85% right in sign). RPBE met it. Trends between faces are barely tested. No measured case had a halogen, a precursor or a large ligand, or was on Mo or a silicide. In all 26 whole reactions that were checked against tabulated enthalpies (of metal halides, carbonyls and RuO₄), all four methods put the way from the gaseous precursor to the film too far uphill, by a mean 1.6 to 1.9 eV a molecule (47% to 57% of the mean size). Their spread doesn't show this error, and how it's shared among the steps is unknown."], "members": [{"member": "Ir(100)", "note": "In DFT a rough band between a minimum of the reactants and one of the products showed no saddle above both, so the top is the highest minimum on it. ", "rev-vdW-DF2": 0.79, "r²SCAN+rVV10": 0.86, "optB88-vdW": 0.75, "RPBE": 0.66}, {"member": "Ir(111)", "rev-vdW-DF2": 1.36, "r²SCAN+rVV10": 1.25, "optB88-vdW": 1.27, "RPBE": 2.05}, {"member": "Ir(211)", "rev-vdW-DF2": 0.72, "r²SCAN+rVV10": 0.81, "optB88-vdW": 0.63, "RPBE": 0.69}], "agreement": {"margin": 0.05, "all methods but RPBE": {"on_each_member's_sign": {"agree": 3, "disagree": 0}, "on_each_pair's_order": {"agree": 2, "disagree": 0, "too_close_to_tell": 1}}, "all methods": {"on_each_member's_sign": {"agree": 3, "disagree": 0}, "on_each_pair's_order": {"agree": 2, "disagree": 0, "too_close_to_tell": 1}}, "r²SCAN+rVV10 against rev-vdW-DF2": {"on_each_member's_sign": {"agree": 3, "disagree": 0}, "on_each_pair's_order": {"agree": 2, "disagree": 0, "too_close_to_tell": 1}, "mean_difference": 0.0167, "mean_absolute_difference_as_percent_of_the_mean_size": 9.4, "mean_absolute_difference_in_changes_between_members_as_percent_of_their_mean_size": 31.3}, "optB88-vdW against rev-vdW-DF2": {"on_each_member's_sign": {"agree": 3, "disagree": 0}, "on_each_pair's_order": {"agree": 3, "disagree": 0}, "mean_difference": -0.0733, "mean_absolute_difference_as_percent_of_the_mean_size": 7.7, "mean_absolute_difference_in_changes_between_members_as_percent_of_their_mean_size": 7.8}, "RPBE against rev-vdW-DF2": {"on_each_member's_sign": {"agree": 3, "disagree": 0}, "on_each_pair's_order": {"agree": 2, "disagree": 0, "too_close_to_tell": 1}, "mean_difference": 0.177, "mean_absolute_difference_as_percent_of_the_mean_size": 29.6, "mean_absolute_difference_in_changes_between_members_as_percent_of_their_mean_size": 128.1}}}]}